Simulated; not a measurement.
{"step": "CH2CN* → CHCN* + H*", "face": "CoSi₂(110)", "about": "Part of a network of reactions for the thermal atomic layer deposition of CoSi2 on itself. The slab was cut from the crystal at rev-vdW-DF2's lattice (a = 5.349 Å), and is 7.6 Å thick, with its lowest 60% of atoms held and Co and Si outermost. In rev-vdW-DF2 its surface energy is 16% above that of the lowest face that was tried, (111), at chemical potentials midway between those of the film's equilibria with its two neighbouring solids. In rev-vdW-DF2's tests of this slab with Cl, CO and an adatom, a finer k-mesh than the energies' moved an energy of adsorption by up to 0.03 eV (1.8%), a wider cell (where the site was the same) by 0.02 eV (1.3%), and more held layers by 0.03 eV (1.8%), where the percentages are of those energies' mean size.", "method": "Plane-wave PAW DFT in our DFT code. rev-vdW-DF2 made the structures and vibrations, from starts that learned potentials proposed, and r²SCAN+rVV10, optB88-vdW and RPBE are single points on those structures. optB88-vdW is close kin to rev-vdW-DF2, so their agreement shows little, and RPBE has no dispersion, so it binds large fragments too weakly. A star marks what is adsorbed. Each fragment is alone in its cell on a clean face, where a film that grows is crowded and rough. Energies are electronic, with no zero-point energy unless they say so. The slab is Co30Si60, with its lowest 54 atoms held, in a cell of 1.21 nm² by 22.5 Å, with a dipole correction. Its k-mesh is 2×2 shifted for structures and 3×3 shifted for energies, which are extrapolated from a Gaussian smearing of 0.2 eV. Each energy had a search for lower electronic states. rev-vdW-DF2's also tested for a magnet, and the other methods have spin only where it found one. Wavenumbers are with the slab held still, so by the reduced mass the stretch of a bond to one of its atoms is too low, by up to about half where that atom is much the lighter. Reactants and products are each at their lowest found, and apart, from runs that aren't among those timed here. Atoms count as bonded within 1.22 times the sum of their covalent radii plus 0.1 Å, and hollows of different stacking aren't told apart.", "search": "The learned potential PET-MAD began 18 scans and 40 guesses with the bonds half made, and refined the lowest, which it also tried at 24 other places. Another learned potential climbed from 32 copies of the lowest tops. DFT tried 3 of the lowest paths, and a lower one may exist. Moves between sites and conformers are taken to be faster than the step. One calculator jumped between all these structures, which is the likely cause of any warning on its trajectory's energy.", "known_errors": ["Against 15 barriers of small molecules on Ru, Rh, Ir and NiAl, derived from measurements (three are those of functionals that match molecular beams, one of them RPBE), the mean absolute error was 0.41 eV (46% of the mean size) in rev-vdW-DF2, 0.50 (55%) in r²SCAN+rVV10, 0.35 (39%) in optB88-vdW and 0.16 (18%) in RPBE. On average rev-vdW-DF2 put the 7 from the gas 0.56 eV (77%) too low, the 5 splittings on the surface 0.29 eV (31%) too low and the 3 recombinations 0.28 eV (22%) too high. In rev-vdW-DF2, 29 differences between them of over 0.2 eV (0.87 on average) were 58% off, and 86% had the right sign. So rev-vdW-DF2 missed our pass mark (0.2 eV and 25%, with differences under 50% off and 85% right in sign). RPBE met it. Trends between faces are barely tested. No measured case had a halogen, a precursor or a large ligand, or was on Mo or a silicide.", "A random 162 steps were searched again on PET-MAD alone, about three times as hard and from another seed. In rev-vdW-DF2 its top was over 0.1 eV lower (about 14% of a typical barrier) in 24, and that much higher in 11. Only 10 of the lower ones were converged saddles that lead to the products, and those were at most 0.5 eV lower.", "As a test of the program alone, VASP made r²SCAN+rVV10 single points on the same structures for 1099 steps of smaller fragments without spin. Its barriers differed from our DFT code's by a mean 0.004 eV (0.6% of their mean size), and by at most 0.03."], "outcome": "The top is a saddle that was converged on DFT's forces, with a negative curvature along its mode. DFT relaxations from its two sides gave the structures before and after it. Those could stop at 0.05 eV/Å, so either may be a shelf and no true minimum.", "top_above_the_reactants_eV": {"rev-vdW-DF2": 0.67, "r²SCAN+rVV10": 0.48, "optB88-vdW": 0.86, "RPBE": 0.81, "range": "0.38 eV, 54% of their mean size (0.38 eV without RPBE)"}, "reaction_energy_eV": {"rev-vdW-DF2": 0.22, "r²SCAN+rVV10": -0.17, "optB88-vdW": 0.36, "RPBE": 0.29, "range": "0.53 eV, 204% of their mean size (0.53 eV without RPBE)", "signs": "differ"}, "rates": {"about": "By transition-state theory, at kT/h over the highest in free energy of the top and the two sides, with no tunnelling, diffusion or count of equivalent paths. Where two fragments meet, a constant is per site, and is to be multiplied by both coverages. The adsorbate's atoms vibrate harmonically on a rigid slab, with imaginary modes and those under 50 cm⁻¹ raised to that, which understates the entropy of what is loosely bound.", "°C": [200, 300, 400], "forward": {"rev-vdW-DF2_zero_point_change_to_the_top_eV": -0.16, "rev-vdW-DF2_prefactor_over_the_top_at_300_°C_per_s": "1.0e+13", "log10_rate_constant_per_s": {"rev-vdW-DF2": [7.5, 8.5, 9.2], "r²SCAN+rVV10": [9.5, 10.2, 10.7], "optB88-vdW": [5.4, 6.8, 7.8], "RPBE": [6.0, 7.3, 8.2], "range": [4.1, 3.4, 2.9], "range_without_RPBE": [4.1, 3.4, 2.9]}}, "backward": {"rev-vdW-DF2_zero_point_change_to_the_top_eV": -0.02, "rev-vdW-DF2_prefactor_over_the_top_at_300_°C_per_s": "3.1e+12", "log10_rate_constant_per_s": {"rev-vdW-DF2": [7.8, 8.6, 9.2], "r²SCAN+rVV10": [5.7, 6.9, 7.7], "optB88-vdW": [7.3, 8.2, 8.8], "RPBE": [7.1, 8.0, 8.7], "range": [2.1, 1.7, 1.5], "range_without_RPBE": [2.1, 1.7, 1.5]}}}, "in_rev-vdW-DF2": {"apart": {"CH2CN*": "C to 1 Si (×2); N to 2 Si", "CHCN*": "C to 1 Co and 1 Si; N to 1 Co and 1 Si", "H*": "H to 1 Co and 1 Si"}, "along_the_path": {"before": {"eV_against_the_top_on_the_structures_mesh": -0.64, "parting_C1–H3_Å": 1.1, "bonded": "C to 1 Si (×2); N to 1 Co and 1 Si"}, "top": {"eV_against_the_top_on_the_structures_mesh": 0.0, "parting_C1–H3_Å": 1.75, "bonded": "C to 1 Co and 1 Si; H to 1 Co; C to 1 Si; N to 1 Co and 1 Si"}, "after": {"eV_against_the_top_on_the_structures_mesh": -0.34, "parting_C1–H3_Å": 2.88, "bonded": "C to 1 Co and 1 Si; H to 1 Co and 1 Si; C to 1 Si; N to 1 Co and 1 Si"}}, "at_the_top": {"bonds_to_the_slab_Å": {"C1–Si(s)": [1.93], "C1–Co(s)": [2.07], "H3–Co(s)": [1.51], "C4–Si(s)": [1.99], "N5–Si(s)": [1.8], "N5–Co(s)": [2.01]}, "own_bonds_Å": {"C1–H2": 1.1, "C1–C4": 1.47, "C4–N5": 1.31}, "bader_charge_e": -2.11, "bader_charges_e": {"C1": -0.71, "H2": 0.08, "H3": -0.08, "C4": 0.08, "N5": -1.48}, "work_function_eV": {"clean": 5.09, "with_it": 4.9}, "d_band_centre_of_the_bonded_atoms_when_clean_eV": -1.17, "largest_move_of_a_slab_atom_Å": 0.24, "wavenumbers_cm-1": "735i 270 313 380 421 491 510 597 680 832 942 1069 1386 1900 3009", "structure_Å": "C1 0.00 0.00 1.40; H2 0.22 -0.30 2.44; H3 1.26 1.20 1.57; C4 -1.21 0.79 1.12; N5 -2.47 0.43 1.03; Co(s) 1.30 0.94 0.09; Si(s) 0.51 -1.30 0.07; Si(s) -0.70 2.34 -0.01; Co(s) -3.70 -0.88 0.13; Si(s) -3.39 1.47 -0.12"}}, "run_times": ["a search for a fragment's poses with the learned potential PET-MAD (95 atoms): 913 s on 16 vCPUs (Intel Xeon).", "a search for a step's saddles with the learned potential PET-MAD (95 atoms): 991 s on 16 vCPUs (AMD EPYC).", "rev-vdW-DF2 search for a saddle and its ends in our DFT code, with the learned potential PET-MAD choosing the steps (95 atoms): 742 s on 16 vCPUs (AMD EPYC).", "rev-vdW-DF2 relaxation of a slab in our DFT code (90 atoms): 25 s on 16 vCPUs (AMD EPYC).", "rev-vdW-DF2 single point on a slab in our DFT code, with a search for lower electronic states, 3 runs (90 to 95 atoms): 28 to 221 s each on 16 vCPUs (AMD EPYC).", "r²SCAN+rVV10 single point on a slab in our DFT code, with a search for lower electronic states, 2 runs (90 to 95 atoms): 234 to 298 s each on 16 vCPUs (Intel Xeon).", "optB88-vdW single point on a slab in our DFT code, with a search for lower electronic states, 2 runs (90 to 95 atoms): 40 to 46 s each on 16 vCPUs (AMD EPYC, Intel Xeon).", "RPBE single point on a slab in our DFT code, with a search for lower electronic states, 2 runs (90 to 95 atoms): 50 to 72 s each on 16 vCPUs (Intel Xeon).", "searches for saddles and their ends with a learned potential, and not DFT (95 atoms): 22 s on one shared H100.", "rev-vdW-DF2 force constants of an adsorbate by finite differences in our DFT code (95 atoms): 393 s on 16 vCPUs (AMD EPYC)."]}